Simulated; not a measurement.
{"property": "capture of carriers at a defect's level", "host": "monoclinic HfO₂", "formula": "HfO2", "space_group": "P2_1/c", "defect": "P on a site of Hf", "symbol": "P_Hf", "level": "(0/-1)", "series": ["Capture at the levels of P_Hf in monoclinic HfO₂", "Capture at the (0/-1) level of P_Hf in monoclinic HfO₂, alone and with a neighbouring defect", "Capture at the (0/-1) level of defects on a site of Hf in monoclinic HfO₂", "Capture at the (0/-1) level of P on a cation's site, in several hosts"], "method": "Every value is calculated by DFT, and not measured, in our plane-wave PAW DFT code. Each is under its method's name: the screened hybrid HSE06; DD-r²SCAN, which is r²SCAN with a share of 1/ε∞ = 0.22 of unscreened exact exchange; the middle-range hybrid HISS; or plain r²SCAN, whose gap is too narrow. The cell has 144 sites, on r²SCAN's lattice, with one mean-value k-point and smooth cutoffs centred on 510 eV (HSE06 and HISS) and 540 eV (DD-r²SCAN and r²SCAN). Each charge's start came from a search of many sites, shapes and spins in r²SCAN and HSE06. HSE06 relaxed those starts. To find two states that a downhill path joins, one charge's structure is then given the other charge and relaxed. Each method relaxed both states at those spins, and followed each along the line through the minima, with closed shells kept unpolarised. Lower electronic states were searched for at both minima's structures, and not at the other points. The points take a looser SCF tolerance than the default, which moved a test's energy by under 0.2 meV. Where the carrier leaves its orbital on the defect, the difference of the two curves is extended as a straight line. Levels have Kumagai and Oba's correction (Phys. Rev. B 89, 195205), and count from that method's own band edges. The ions beyond the cell are added, as a second vibration that a point charge displaces, to the relaxation energies, Huang–Rhys factors, light, barriers and cross-sections. Cross-sections follow Alkauskas, Yan and Van de Walle (Phys. Rev. B 90, 075202), on each method's anharmonic curves. All take HSE06's electron–phonon coupling with the bands within 26 meV of the edge, uncorrected for the cell's charge, and a point charge's Sommerfeld factor at HSE06's harmonic mean mass. That analysis is by our own code. There is no spin–orbit coupling, dispersion term, vibrational entropy or narrowing of the gap by vibrations.", "lab_check": {"result": "This kind missed most of the marks that were set before it was compared with measurements. Only its levels passed. The figures are HSE06's, mostly for Si, Ge and GaN, and no gate oxide or silicon nitride was checked.", "levels": "Passed in HSE06 and DD-r²SCAN, and missed in the other two. 55 of 57 were found, and missed by 0.13 eV on average (10% of the gap), and by up to 0.67. DD-r²SCAN's missed by 0.13, HISS's by 0.18 and r²SCAN's by 0.28. Differences within a host missed by 0.14 eV, which is 90% of their mean size, though those over 0.2 eV had the right sign in 93% of pairs. The only three in oxides (Ga₂O₃ and ZnO) were all about 0.4 eV too shallow (34 to 71% of their depth). HSE06's gaps of GaN and AlN are 8% too narrow, and the other hybrids' 5 to 16% too wide. Oxides' gaps may be further off.", "relaxation_energies": "Missed. 20 were too large by 0.17 eV on average (53% of the measured mean), as an offset and not a factor, and the other hybrids' were larger still. In GaN about 0.07 eV of that comes from how the measured ones are defined. Changes within a host were good to 28%, and those over 0.1 eV had the right sign in 96% of pairs. Ten phonon energies were 37% too low, largely as they leave out the ions beyond the cell.", "light": "Missed. All 16 energies were too low, by 0.45 eV on average (17%; DD-r²SCAN's missed by 12% and HISS's by 11%) and by up to 1.3 in ZnO, though changes over 0.2 eV within a host all had the right sign. Ten widths in GaN were within 11% on average, but their order was unreliable.", "cross_sections": "Missed badly. 30 of 44 got a value. The 16 that release under three times their relaxation energy were off by a median factor of 10, and by up to 10⁵. The other 14 were off by a median factor of about 6,000, and by up to 10¹⁰ or more, nearly all too low, as were all 7 at attractive centres.", "barriers": "Missed. The cross-sections' own had a value for only 11, which missed by 0.02 eV on average, or as much as their size. Of the 16 classical barriers on the curves, 8 were under 0.1 eV, and the rest were 0.12 to 2.3 eV. So a high barrier or a small cross-section here doesn't show that the real capture is slow."}, "known_error": "A random sample, of 69 levels of 25 defects, was repeated in HSE06 in a cell about twice as large, at one k-point. In gaps over 2 eV the levels moved by 0.3% of the gap on average, the relaxation energies by 1.5% of their mean and the barriers by 5% of theirs. In narrower gaps those were 1.3%, 7% and 27%, the last mostly in a few cases. Cross-sections typically moved under twofold, but at worst by over 10⁵ (in Ge). By the later, fuller set of those repeats, about one in nine distances between the minima, and one in seven Huang–Rhys factors, moved by 10% or more. Searching 26 crossings in all coordinates changed their barriers by about 20% of their mean, and lowered 5 by over 0.1 eV. In a small cell, VASP's HSE06 repeated 172 sums of the two relaxation energies to 0.3% of their mean in the wider gaps, and to 0.5% in the narrower. In one more it ended in another electronic state, and was 55% higher. A barrier that rests on an extended curve is rough. Searching 47 defects again, with three times the random moves, found a state that was over 0.1 eV lower at 5 of their 154 stable charges (3%), all in oxides.", "definitions": "Q is the mass-weighted distance along the straight line from the higher charge's minimum (x = 0) to the lower's (x = 1). A charge's relaxation energy is its energy at the other's structure above its own minimum. Its phonon energy is from the cell's curvature along Q about that minimum, and its Huang–Rhys factor counts the phonons in its relaxation. A barrier on the curves is the least classical energy at which the two states meet, with the carrier at its band's edge. Tunnelling or a crossing off the line can make a real activation energy far lower, and a repulsive centre's field adds to it. Marcus's is (released − λ)²/4λ, for the mean relaxation energy λ, where the two are within twofold. A capture is inverted if it releases more than the final charge's relaxation energy. Light's energies are vertical ones, between the level and that band's edge. They're given where they lie in the gap and both charges keep the carrier on the defect, and don't show that it glows. A width is at half height, for a Gaussian. It takes one vibration along the line for all those in the cell, and so is narrower than they would give wherever soft and stiff ones both take part. A cross-section is for direct capture by many phonons alone, into one final structure, and is the coefficient over √(3kT/m), with the density-of-states mass. It leaves out capture through excited or hydrogen-like states, other vibrations, Auger capture and light, so a real one can be far larger. The carrier is taken to be in its band, though many oxides trap holes by themselves. A host's atom between the sites, with an empty site beside it, has sometimes just swung aside by about 1 Å, with its bonds whole. A small v is a vacancy.", "notes_with_values_in_HSE06_unless_they_name_another_method": ["In this host HSE06 traps a hole with no defect, about 0.11 eV from its band's edge. So a defect binds one only by as much as its level is deeper than that.", "Some of these results are doubtful; see the notes after them."], "band_gap_eV": {"HSE06": 5.72, "DD-r²SCAN": 6.58, "HISS": 6.58, "r²SCAN": 4.59}, "level_above_valence_band_eV": {"HSE06": 2.66, "DD-r²SCAN": 3.23, "HISS": 3.3, "r²SCAN": 2.01}, "distance_between_the_minima_u½Å": {"HSE06": 2.17, "DD-r²SCAN": 2.2, "HISS": 2.19, "r²SCAN": 2.1}, "longest_move_of_an_atom_Å": {"HSE06": 0.14, "DD-r²SCAN": 0.14, "HISS": 0.14, "r²SCAN": 0.13}, "part_of_each_relaxation_energy_from_ions_beyond_the_cell_eV": 0.28, "states": [{"charge": 0, "net_spin_μB": 1, "structure_in_HSE06": "One P lies 0.70 Å from a 7-fold site of Hf, with 3 O at 1.56 to 1.58 Å.", "relaxation_energy_eV": {"HSE06": 1.24, "DD-r²SCAN": 1.33, "HISS": 1.39, "r²SCAN": 1.13}, "phonon_energy_meV": {"HSE06": 42, "DD-r²SCAN": 44, "HISS": 45, "r²SCAN": 42}, "Huang_Rhys_factor": {"HSE06": 26.0, "DD-r²SCAN": 27.0, "HISS": 28.0, "r²SCAN": 24.0}}, {"charge": -1, "net_spin_μB": 0, "structure_in_HSE06": "One P lies 0.60 Å from a 7-fold site of Hf, with 3 O at 1.64 to 1.68 Å.", "relaxation_energy_eV": {"HSE06": 1.38, "DD-r²SCAN": 1.47, "HISS": 1.52, "r²SCAN": 1.28}, "phonon_energy_meV": {"HSE06": 44, "DD-r²SCAN": 45, "HISS": 46, "r²SCAN": 43}, "Huang_Rhys_factor": {"HSE06": 28.0, "DD-r²SCAN": 30.0, "HISS": 30.0, "r²SCAN": 26.0}}], "electron_capture": {"reaction": "P_Hf(0) + e⁻ → P_Hf(-1)", "centre": "neutral", "energy_released_eV": {"HSE06": 3.06, "DD-r²SCAN": 3.35, "HISS": 3.28, "r²SCAN": 2.58}, "Marcus's_barrier_eV": {"HSE06": 0.59, "DD-r²SCAN": 0.68, "HISS": 0.57, "r²SCAN": 0.4}, "emitted_light_eV": {"HSE06": 1.69, "DD-r²SCAN": 1.88, "HISS": 1.76, "r²SCAN": 1.3}, "its_width_at_0_K_eV": {"HSE06": 0.63, "DD-r²SCAN": 0.66, "HISS": 0.67, "r²SCAN": 0.61}, "absorbed_light_that_frees_the_carrier_eV": {"HSE06": 4.3, "DD-r²SCAN": 4.68, "HISS": 4.67, "r²SCAN": 3.71}, "direct_multiphonon_cross_section_at_300_K_cm²": {"HSE06": 1.1e-19, "DD-r²SCAN": 1.6e-20, "HISS": 1.5e-19, "r²SCAN": 5.1e-18}, "its_range_among_the_hybrids_in_decades": 1.0, "in_HSE06": {"coupling_eV_per_u½Å": 0.033, "coupling_taken_at": "P_Hf(-1)", "Sommerfeld_factor_at_300_K": 1.0, "coefficient_at_300_K_cm³_per_s": 1.1e-12, "cross_section_cm²": {"150 K": 2.2e-20, "450 K": 7.2e-19}, "its_activation_energy_near_300_K_eV": 0.1}}, "hole_capture": {"reaction": "P_Hf(-1) + h⁺ → P_Hf(0)", "centre": "attractive", "energy_released_eV": {"HSE06": 2.66, "DD-r²SCAN": 3.23, "HISS": 3.3, "r²SCAN": 2.01}, "Marcus's_barrier_eV": {"HSE06": 0.35, "DD-r²SCAN": 0.6, "HISS": 0.58, "r²SCAN": 0.13}, "emitted_light_eV": {"HSE06": 1.42, "DD-r²SCAN": 1.9, "HISS": 1.91, "r²SCAN": 0.88}, "its_width_at_0_K_eV": {"HSE06": 0.56, "DD-r²SCAN": 0.59, "HISS": 0.61, "r²SCAN": 0.53}, "absorbed_light_that_frees_the_carrier_eV": {"HSE06": 4.03, "DD-r²SCAN": 4.7, "HISS": 4.82, "r²SCAN": 3.28}, "doubts_on_the_cross_section": "An attractive centre often captures much faster through its hydrogen-like states.", "direct_multiphonon_cross_section_at_300_K_cm²": {"HSE06": 2e-18, "DD-r²SCAN": 2.6e-21, "HISS": 6.7e-21, "r²SCAN": 7.7e-16}, "its_range_among_the_hybrids_in_decades": 2.9, "in_HSE06": {"coupling_eV_per_u½Å": 0.021, "coupling_taken_at": "P_Hf(0)", "Sommerfeld_factor_at_300_K": 15.0, "coefficient_at_300_K_cm³_per_s": 1.3e-11, "cross_section_cm²": {"150 K": 9.8e-19, "450 K": 7e-18}, "its_activation_energy_near_300_K_eV": 0.06}}, "agreement_between_methods": {"the_level_lies": {"in the gap's lower half": "HSE06, DD-r²SCAN and r²SCAN", "in the gap's upper half": "HISS"}, "the_lower_barrier_on_the_curves_is": {"neither, within 0.05 eV or both too high": "HSE06", "the electron's": "DD-r²SCAN and HISS", "the hole's": "r²SCAN"}, "the_electron's_capture_is": {"inverted": "HSE06, DD-r²SCAN, HISS and r²SCAN"}, "the_hole's_capture_is": {"inverted": "HSE06, DD-r²SCAN, HISS and r²SCAN"}, "range_of_λ_among_the_hybrids_as_percent_of_its_mean": 11}, "atoms_in_HSE06": {"orbital_that_takes_the_carrier": "By Löwdin's projections at x = 0.5 and one k-point, which can make like atoms differ, it has 55% on P1 (mostly p), 8% on O2 (mostly p), 6% on O1 (mostly p) and 6% on O3 (mostly p), and 1% on the half of the atoms that is furthest from the defect.", "bonds_and_near_distances_that_change_most_Å_from_0_to_-1": ["O1–Hf2 2.218 → 2.118", "O2–Hf1 2.263 → 2.164", "O3–P1 1.582 → 1.678", "O2–P1 1.559 → 1.653", "O1–P1 1.557 → 1.637", "Hf3–O2 2.222 → 2.147"], "columns": "atom | place at x = 0, in Å from the defect's middle | move to x = 1, in Å | moments at x = 0 and 1, in μB | Bader charges likewise", "nearest_atoms": ["P1 | 0.00 0.00 0.00 | 0.08 -0.02 0.08 | 0.53 0.00 | 2.99 2.34", "O1 | -0.53 1.18 0.87 | -0.07 0.05 0.03 | 0.08 0.00 | -1.52 -1.51", "O2 | -1.08 -1.12 -0.01 | -0.12 0.06 0.00 | 0.09 0.00 | -1.51 -1.50", "O3 | -0.17 0.49 -1.49 | -0.04 0.05 0.02 | 0.07 0.00 | -1.51 -1.49", "O4 | 2.28 1.03 -0.88 | 0.09 0.04 -0.05 | 0.04 0.00 | -1.36 -1.37", "O5 | 1.79 -1.82 -1.02 | 0.07 -0.05 -0.02 | 0.03 0.00 | -1.35 -1.35", "O6 | 1.33 -1.73 1.74 | 0.06 -0.07 0.06 | 0.04 0.00 | -1.35 -1.35", "Hf1 | -1.96 -0.66 -2.04 | 0.04 0.03 0.04 | 0.01 0.00 | 2.75 2.75", "Hf2 | -2.33 2.44 0.65 | 0.01 -0.01 0.00 | 0.01 0.00 | 2.76 2.76", "Hf3 | -2.29 -2.84 0.72 | 0.02 0.05 -0.03 | 0.00 0.00 | 2.78 2.78"]}, "curves_in_HSE06": {"columns": "x | Q in u½Å | the cell's energy in eV above its own minimum, of P_Hf(0) | of P_Hf(-1). Brackets mark a point that the curve leaves out, as one charge's electrons are changing their state there or before it, and a dash one that wasn't obtained.", "points": ["-1.59 | -3.44 | 2.589 | (6.200)", "-1.16 | -2.52 | 1.397 | 4.666", "-0.76 | -1.65 | 0.602 | 3.260", "-0.37 | -0.81 | 0.144 | 2.039", "0.00 | 0.00 | 0.000 | 1.093", "0.25 | 0.54 | 0.063 | 0.616", "0.50 | 1.08 | 0.247 | 0.274", "0.75 | 1.62 | 0.547 | 0.068", "1.00 | 2.17 | 0.953 | 0.000", "1.36 | 2.94 | 1.698 | 0.137", "1.75 | 3.79 | 2.693 | 0.593", "2.16 | 4.68 | (3.804) | 1.389", "2.60 | 5.64 | – | 2.585"]}, "host_crystal": {"primitive_cell_Å": ["5.1136 0.0000 -0.0068", "0.0000 5.1816 0.0000", "-0.8647 0.0000 5.2237"], "supercell_matrix": [[-1, 2, -1], [1, 2, 1], [2, -1, -1]], "nearest_image_Å": 12.4, "means_over_directions_in_r²SCAN": {"optical_permittivity": 4.55, "static_permittivity": 17.6, "mean_longitudinal_optical_phonon_meV": 83}, "masses_of_one_band_and_valley_in_HSE06": {"electron": {"density_of_states": 1.6, "harmonic_mean": 1.3}, "hole": {"density_of_states": 3.1, "harmonic_mean": 2.7}}}, "notes_on_the_results": {"notes_with_values_in_HSE06_unless_they_name_another_method": ["P_Hf(0) is never the lowest charge (a negative U), by at least 0.54 eV: +1 and -1 are equal at 3.20 eV from the valence band's edge."]}, "run_times": ["HSE06 relaxation and search for lower electronic states in our DFT code, 3 runs (144 atoms): 30 to 39 s each on one H200.", "HSE06 in our DFT code: both charges' relaxations, the points of both curves, and the searches for lower electronic states (144 atoms): 224 s on one H200.", "HSE06 relaxation of the perfect supercell, and band edges in the primitive cell, in our DFT code (144 atoms): 19 s on one H200.", "HSE06 electron–phonon couplings with the band edges in our DFT code (144 atoms): 142 s on one H200.", "DD-r²SCAN in our DFT code: both charges' relaxations, the points of both curves, and the searches for lower electronic states (144 atoms): 256 s on one H200.", "DD-r²SCAN relaxation of the perfect supercell, and band edges in the primitive cell, in our DFT code (144 atoms): 17 s on one H200.", "HISS in our DFT code: both charges' relaxations, the points of both curves, and the searches for lower electronic states (144 atoms): 294 s on one H200.", "HISS relaxation of the perfect supercell, and band edges in the primitive cell, in our DFT code (144 atoms): 49 s on one H200.", "r²SCAN in our DFT code: both charges' relaxations, the points of both curves, and the searches for lower electronic states (144 atoms): 931 s on 32 vCPUs (AMD EPYC).", "r²SCAN relaxation of the perfect supercell, and band edges in the primitive cell, in our DFT code (144 atoms): 20 s on 32 vCPUs (AMD EPYC)."]}